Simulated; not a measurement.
{"material": "Im-3m Cr(100) on Fm-3m SrPo(100)", "family": "metals on semiconductors and insulators", "design": {"substrate": "SrPo", "film": "Cr", "fit": 1}, "method": "One abrupt interface between two stoichiometric slabs in vacuum, at 0 K, with the film strained to the substrate. Indices are on the axes of each space group's standard setting. Each crystal was relaxed beforehand in r²SCAN+rVV10 in VASP. The learned potential PET-MAD ranked its faces and endings, and with D3 chose the arrangement, and but for magnetic metals and some other magnets set the film's thinning and inner displacements and each slab's far face, which DFT holds as they are. r²SCAN+rVV10 in our DFT code (PAW, 480 eV, dipole correction) relaxed up to 6 Å on each side of the interface, and the same atoms of each slab alone, for up to three pairs of endings. The values are those of the pair with the highest work of separation less the cost of its two cuts, which is the potential's less what the bare slabs gain in DFT. Band edges are those of the unstrained bulk crystals in HSE06, plus any spin–orbit shift from r²SCAN in VASP, lined up by the atoms' potentials in each slab's middle, and followed to the interface along any field there.", "check_against_measurements": {"summary": "The barriers were compared with published measurements on 249 pairs, whatever face was measured and with a pair's two barriers related by its measured gap, and were 0.45 eV off for electrons and 0.53 for holes (root mean square), with the largest misses on wide gaps. Their differences between two substrates under one metal beat predicting none, though for electrons only narrowly without the gaps of over 5 eV, but those between two metals on one substrate didn't: they were 0.44 eV off against 0.38, though 70% of those measured at 0.2 eV or more had the right sign. The works were compared with those of 62 pairs, mostly from liquid drops on ceramics or glass and then raised by 28% (the median by which the solid metals' calculated surface energies exceed their liquids' measured surface tensions), and were 0.76 J/m² too high on average, most of all on nitrides, SiC and diamond, and their differences were worse than predicting none (1.04 against 0.54 J/m²). The dipole is unchecked. Where two metals' barriers were calculated to differ by 0.65 eV or more, the measured difference was typically a third of that, so a ranking of metals is the calculation's, and may not hold in real contacts. The 25 electron barriers that were calculated at 0.6 eV or less, with 1.5 eV or more for holes, were 0.5 eV too low on average. About a fifth of the library was added after this comparison: most of its magnets, ordered alloys and semimetals, every crystal of over 24 atoms, and those with Pr, Nd or a noble gas. Eleven electron barriers with those metals, seven of them Cr's, were then 0.77 eV off, or 0.43 without Cr on BN, which was 2.2 eV too low. Three more were stopped unfinished.", "properties": {"electron barrier": {"bar": "missed, with an error in a change of substrate of 0.63 eV, against a bar of 0.40 and 1.31 for predicting no change", "least_change_taken_as_resolved": "0.65 eV"}, "hole barrier": {"bar": "missed, with an error in a change of substrate of 0.80 eV, against a bar of 0.40 and 1.71 for predicting no change", "least_change_taken_as_resolved": "0.8 eV"}}, "failed": {"a barrier's change between two metals on one substrate": "an error of 0.44 eV, against a bar of 0.40 and 0.38 for predicting no change", "work of separation": "an error in a change of 1.04 J/m², against a bar of 0.45 and 0.54 for predicting no change"}}, "warnings": ["r²SCAN makes chromium's moments several times too large, and its real order is a spin-density wave, so these values needn't be real chromium's.", "Chromium's calculated lattice constant is 2.3% over the measured one, so the strains aren't real chromium's.", "Nothing tests how far the two crystals would react in time, or whether this interface could be grown. Other faces, endings or oxygen contents can give very different values."], "caution": "Some of these results are doubtful; see the notes after them.", "substrate": {"formula": "SrPo", "space_group": "Fm-3m", "lattice_lengths_A": [6.816, 6.816, 6.816], "face": "(100)", "cells_in_the_ending": 1, "outer_planes_before_relaxing": "SrPo, SrPo at 3.4 Å", "on_the_relaxed_bare_face": "each element's outermost atom lies at a depth of 0.0 Å for Po and 0.2 Å for Sr", "hse06_gap_eV": 1.49, "r2scan_rvv10_gap_without_spin_orbit_coupling_eV": 1.92, "spin_orbit_coupling_included": true, "bare_ionisation_energy_eV": 3.97, "bare_electron_affinity_eV": 2.48}, "film": {"formula": "Cr", "space_group": "Im-3m", "lattice_lengths_A": [2.951, 2.951, 2.951], "face": "(100)", "cells_in_the_ending": 1, "outer_planes_before_relaxing": "Cr, Cr at 1.5 Å, Cr at 3.0 Å", "space_group_note": "The group is that without the spins. The cell was relaxed in a magnetic order of lower symmetry.", "note": "The lattice lengths are the unstrained crystal's, and the bare levels the strained film's.", "bare_work_function_eV": 3.8}, "fit": "5 cells of Cr(100) on 2 of SrPo(100), with [02-1] along [001], in 46.5 Å² and 64 atoms; the film is strained by +3.3% and +3.3% in the plane and −3.6% along its normal", "values": {"electron_barrier_eV": 0.15, "hole_barrier_eV": 1.34, "work_of_separation_J_per_m2": 0.91, "shortest_distance_across_A": 2.88, "interface_dipole_eV": 1.17}, "standard_errors": {}, "definitions": {"electron_barrier_eV": "The substrate's conduction edge less the Fermi level.", "hole_barrier_eV": "The Fermi level less the substrate's valence edge.", "work_of_separation_J_per_m2": "The energy to part the interface into two relaxed slabs, with the film still strained.", "shortest_distance_across_A": "The shortest distance between an atom of the substrate and one of the film.", "interface_dipole_eV": "How far joining raises the film's levels against the substrate's, from where a common vacuum level puts them."}, "search": ["the learned potential PET-MAD, with D3's dispersion, relaxed 32 placings, and has a work of separation of 1.03 J/m² for this one", "SrPo ends, before relaxing and in one cell of its face, in SrPo, SrPo at 3.4 Å", "Cr ends, before relaxing and in one cell of its face, in Cr, Cr at 1.5 Å, Cr at 3.0 Å", "the potential has no spin, and was given V in place of Cr", "in the search, magnetic Cr kept its bulk's structure throughout"], "other_endings": [], "bonding": "shortest distance across 2.88 Å (Cr–Po, the film's atom first); contacts within 1.17 times their covalent radii and 0.7 Å of both atoms' shortest: Cr–Po 8.6 per nm² at 2.88–3.20 Å, Cr–Sr 8.6 per nm² at 3.22–3.34 Å", "magnetism": ["bulk Cr is antiferromagnetic, with 2.7 µB on Cr, which came lowest from 3 collinear starts in VASP's r²SCAN before it was relaxed, by 293 meV for each magnetic atom; longer and non-collinear orders weren't tried, and the real crystal's may differ", "in our DFT code's spheres, which differ from VASP's, its magnetic atoms nearest the interface have 3.3 µB on Cr, against 3.4 µB on Cr at the bare face; inside the slab they have 2.7 µB on Cr", "Cr's cells are counted as magnetic ones, and its slab's moments needn't cancel", "with spins started as in the bulk, the joined cell has −0.1 µB, and its parts 0.0"], "moments_of_the_structures_atoms_bohr_magnetons": [0.0, 0.0, 0.0, -0.0, 0.0, -0.0, 0.0, -0.0, -0.0, 0.0, 0.06, -0.06, 0.0, 0.0, 0.0, 0.0, 0.0, -0.0, 0.0, 0.0, 0.0, 0.0, 0.06, -0.01, -3.37, 2.75, -2.59, 2.69, -2.73, 2.72, -2.76, 3.29, -3.37, 2.76, -2.59, 2.69, -2.72, 2.72, -2.76, 3.27, -3.37, 2.75, -2.59, 2.69, -2.72, 2.72, -2.76, 3.27, -3.38, 2.75, -2.6, 2.69, -2.75, 2.71, -2.75, 3.28, -3.37, 2.75, -2.59, 2.69, -2.73, 2.72, -2.76, 3.26], "structure": {"cell_A": [[4.819, 4.819, 0.0], [-4.819, 4.819, 0.0], [0.0, 0.0, 43.2]], "symbols": "Sr Po Sr Po Sr Po Sr Po Sr Po Sr Po Sr Po Sr Po Sr Po Sr Po Sr Po Sr Po Cr Cr Cr Cr Cr Cr Cr Cr Cr Cr Cr Cr Cr Cr Cr Cr Cr Cr Cr Cr Cr Cr Cr Cr Cr Cr Cr Cr Cr Cr Cr Cr Cr Cr Cr Cr Cr Cr Cr Cr", "substrate_atoms": 24, "positions_from_the_learned_potential_A": [[2.4, 2.42, 6.82], [-0.01, 4.83, 6.7], [-0.0, 0.01, 10.11], [2.41, 2.41, 10.13], [2.41, 2.41, 13.51], [-0.0, 4.82, 13.51], [0.0, 0.0, 16.91], [-2.41, 7.23, 16.91], [-2.36, 7.19, 20.26], [-4.81, 4.81, 20.33], [-0.04, 0.07, 23.65], [-2.24, 7.13, 24.35], [2.4, 7.24, 6.82], [4.81, 4.83, 6.7], [-0.0, 4.83, 10.11], [2.41, 7.23, 10.13], [2.41, 7.23, 13.51], [4.82, 4.82, 13.51], [0.0, 4.82, 16.91], [2.41, 7.23, 16.91], [2.4, 7.2, 20.27], [0.02, 4.76, 20.33], [0.06, 4.61, 23.64], [2.29, 7.2, 23.68], [0.78, 6.22, 36.5], [-0.18, 8.15, 35.08], [0.78, 6.22, 33.66], [-0.18, 8.15, 32.24], [0.78, 6.22, 30.82], [-0.18, 8.15, 29.4], [0.78, 6.22, 27.97], [-0.18, 8.15, 26.55], [3.67, 5.26, 36.5], [-2.11, 2.36, 35.08], [3.67, 5.26, 33.66], [-2.11, 2.36, 32.24], [3.67, 5.26, 30.82], [-2.11, 2.36, 29.4], [3.67, 5.26, 27.97], [-2.11, 2.36, 26.55], [-0.18, 3.33, 36.5], [-1.15, 5.26, 35.08], [-0.18, 3.33, 33.66], [-1.15, 5.26, 32.24], [-0.18, 3.33, 30.82], [-1.15, 5.26, 29.4], [-0.18, 3.33, 27.97], [-1.15, 5.26, 26.55], [-2.11, 7.18, 36.5], [1.74, 4.29, 35.08], [-2.11, 7.18, 33.66], [1.74, 4.29, 32.24], [-2.11, 7.18, 30.82], [1.74, 4.29, 29.4], [-2.11, 7.18, 27.97], [1.74, 4.29, 26.55], [-3.08, 4.29, 36.5], [0.78, 1.4, 35.08], [-3.08, 4.29, 33.66], [0.78, 1.4, 32.24], [-3.08, 4.29, 30.82], [0.78, 1.4, 29.4], [-3.08, 4.29, 27.97], [0.78, 1.4, 26.55]], "relaxed_positions_A": [[2.4, 2.42, 6.82], [-0.01, 4.83, 6.7], [-0.0, 0.01, 10.11], [2.41, 2.41, 10.13], [2.41, 2.41, 13.51], [0.0, 4.82, 13.51], [0.0, 0.0, 16.91], [-2.41, 7.23, 16.91], [-2.38, 7.2, 20.34], [-4.81, 4.81, 20.31], [-0.03, 0.07, 23.69], [-2.29, 7.17, 24.17], [2.4, 7.24, 6.82], [4.81, 4.83, 6.7], [-0.0, 4.83, 10.11], [2.41, 7.23, 10.13], [2.41, 7.23, 13.51], [4.82, 4.82, 13.51], [0.0, 4.82, 16.91], [2.41, 7.23, 16.91], [2.42, 7.22, 20.28], [0.03, 4.79, 20.3], [0.07, 4.69, 23.68], [2.36, 7.24, 23.58], [0.75, 6.24, 36.66], [-0.21, 8.17, 35.24], [0.75, 6.24, 33.82], [-0.21, 8.17, 32.39], [0.76, 6.24, 30.9], [-0.21, 8.17, 29.45], [0.76, 6.22, 27.94], [-0.24, 8.12, 26.55], [3.65, 5.28, 36.66], [-2.14, 2.38, 35.24], [3.65, 5.28, 33.82], [-2.14, 2.38, 32.39], [3.65, 5.28, 30.9], [-2.14, 2.38, 29.42], [3.66, 5.29, 27.92], [-2.15, 2.39, 26.44], [-0.21, 3.35, 36.66], [-1.17, 5.28, 35.24], [-0.21, 3.35, 33.82], [-1.17, 5.28, 32.39], [-0.21, 3.35, 30.9], [-1.17, 5.27, 29.45], [-0.22, 3.36, 27.92], [-1.23, 5.32, 26.56], [-2.14, 7.2, 36.66], [1.72, 4.31, 35.24], [-2.14, 7.2, 33.82], [1.72, 4.31, 32.39], [-2.14, 7.2, 30.92], [1.72, 4.32, 29.45], [-2.14, 7.21, 28.02], [1.76, 4.28, 26.53], [-3.1, 4.31, 36.66], [0.75, 1.42, 35.24], [-3.1, 4.31, 33.82], [0.75, 1.42, 32.39], [-3.1, 4.31, 30.9], [0.75, 1.42, 29.45], [-3.12, 4.3, 27.94], [0.8, 1.47, 26.54]], "largest_force_eV_per_A": 0.059}, "notes_on_the_results": {"known_limit": "Against measurements of liquid metals on crystals with a gap, this method's works of separation did worse than predicting no change. They are those of ideal, clean faces, and can be many times the measured ones, above all on diamond, SiC and nitrides. SrPo's gap here, which adds spin–orbit shifts from r²SCAN in VASP to HSE06's edges at a set of k-points, is probably wider than HSE06's own. "}, "run_times": ["structure search with the learned potential PET-MAD and D3 (64 atoms): 89 s on 16 vCPUs (Intel Xeon).", "r²SCAN+rVV10 potentials and edges of a bulk crystal in our DFT code (2 atoms): 3 s on 16 vCPUs (AMD EPYC).", "HSE06 band edges of a bulk crystal in our DFT code (2 atoms): 10 s on 16 vCPUs (AMD EPYC).", "r²SCAN+rVV10 relaxation of a slab in our DFT code, 3 runs (24 to 64 atoms): 74 to 4,503 s each on 16 vCPUs (AMD EPYC).", "r²SCAN+rVV10 single point of a slab in our DFT code (64 atoms): 522 s on 60 vCPUs (AMD EPYC).", "r²SCAN+rVV10 single point of a slab in our DFT code (24 atoms): 181 s on 16 vCPUs (AMD EPYC).", "r²SCAN+rVV10 relaxation of a slab in our DFT code (40 atoms): 90 s on 16 vCPUs (AMD EPYC).", "r²SCAN+rVV10 single point of a slab in our DFT code (40 atoms): 40 s on 16 vCPUs (AMD EPYC)."]}